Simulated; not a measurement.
{"formula": "Ba2Ga", "space_group": "I4/mmm", "property": "Bader charges", "method": {"name": "r²SCAN+rVV10, with Bader's analysis of the density", "program": "our DFT code", "known_error": "In our tests on over 100 crystals, our DFT code's and VASP's mean charges of an element differed by 0.01 e in the median, and by about 0.3 e at most, in perchlorates, where our DFT code's match a calculation with all the electrons."}, "notes": ["A Bader charge is not an oxidation state: in a salt it's usually smaller, and in an alloy it also counts how the atoms share the space.", "Our own script averages the atoms' charges, and gives any maximum of the density on a bond between two like atoms of a non-metal or metalloid to those atoms.", "Electrons between the atoms, as in an electride, count as an atom's unless the density has a maximum there."], "caution": "The crystal's structure or ground state is in some doubt; see the notes after the results.", "values": {"mean_charges_e": {"Ba": 0.83, "Ga": -1.67}, "mean_basin_volumes_Å3": {"Ba": 40.2, "Ga": 47.5}}, "structure": {"cell": {"a": 4.142, "c": 14.921}, "sites": [["Ba", "4e", 0, 0, 0.3768], ["Ga", "2a", 0, 0, 0]], "relaxed_in": "r²SCAN+rVV10", "starting_structure": "a calculated one from the Alexandria database"}, "ground_state": {"method": "r²SCAN+rVV10", "program": "our DFT code", "energy_above_hull_meV_per_atom": 22, "magnetic_order": "ferromagnetic", "kind_of_order_is_decided_in_this_method": false}, "notes_on_the_results": {"notes": ["The remaining notes are on the crystal's structure and ground state.", "The magnetic order is undecided, since no order with opposed spins was tried. DFT often gives a metal weak moments that the real one lacks, so this one's may not be real."]}, "run_times": {"this_property": ["Our DFT code, r²SCAN+rVV10 single point with Bader charges, 2 runs (3 atoms, 1,728 k-points, spin-polarised): 1.7 to 1.8 min each on 4 vCPUs (AMD EPYC)."]}}